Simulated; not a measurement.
{"formula": "BaY2Se3", "space_group": "P-3m1", "property": "optical response and colour of a metal", "method": {"name": "r²SCAN+rVV10", "program": "dft", "known_error": "In our tests on 21 metals, its reflectance near 633 nm missed the measured one by 4 percentage points in the median, but by 19 to 28 in copper, TiN and AuAl₂, and in an earlier test by 38 in VN."}, "notes": ["The spectrum is that of independent particles, without local fields or spin–orbit coupling. The free electrons' damping isn't calculated, but taken as 0.1 eV. The transitions between bands are smeared by 0.1 eV, and their lifetimes, which would smooth peaks and dips, are left out.", "A reflectance is a flat surface's at normal incidence, and the colour is that of its mirror reflection in daylight. They and ε are means over polarisations. The film is free-standing and has that mean ε, and the sunlight is AM1.5G. The sphere is far smaller than the wavelength, and a value for a range is a mean over photon energy. The dip is the lowest clear local minimum from 390 to 750 nm, and its place is only rough.", "The lowest plasmon is taken as the first energy at which ε₁ rises through zero with an ε₂ under 2, or under 5 if that zero is sharp. The strongest peak of energy loss can lie far higher."], "values": {"unscreened_plasma_energy_of_free_electrons_eV": 4.21, "least_unscreened_plasma_energy_over_polarisations_eV": 3.4, "polarisation_of_plasmon_and_onset": "across c", "lowest_plasmon_eV": 2.15, "interband_onset_eV": null, "width_of_clear_window_above_plasmon_eV": 0.98, "reflectance_percent": {"450 nm": 7, "550 nm": 10, "633 nm": 52, "650 nm": 59}, "permittivity_at_633_nm": {"ε1": -1.6, "ε2": 1.3}, "dip_in_reflectance": {"wavelength_nm": 500, "reflectance_percent": 5}, "interband_ε2": {"0.5 eV": 29, "0.75 eV": 19, "1 eV": 6.0, "1.25 eV": 3.0, "1.5 eV": 2.1, "2 eV": 1.0, "3 eV": 0.85, "5 eV": 6.1}, "plasmonic_quality_−ε1/ε2_at_633_nm": 1.2, "colour_CIELAB": {"L*": 49, "a*": 42, "b*": 30, "C*": 52}, "sunlight_absorbed_by_an_opaque_piece_percent": 45, "daylight_through_a_10_nm_film_percent": 88, "width_of_hyperbolic_range_eV": 0.0, "absorption_of_a_small_sphere_in_water_um2_per_um3": {"400 to 700 nm": 24, "700 to 1350 nm": 25}, "mean_interband_ε2_from_800_to_2500_nm": 12}, "structure": {"cell": {"a": 4.183, "c": 10.638}, "sites": [["Ba", "1a", 0, 0, 0], ["Y", "2d", "1/3", "2/3", 0.3501], ["Se", "1b", 0, 0, 0.5], ["Se", "2d", "1/3", "2/3", 0.8002]], "relaxed_in": "r²SCAN+rVV10", "starting_structure": "a calculated one from the Open Quantum Materials Database"}, "ground_state": {"method": "r²SCAN+rVV10", "program": "dft", "energy_above_hull_meV_per_atom": 10, "magnetic_order": "none"}, "notes_on_the_results": {"notes": ["The free electrons' plasma energy is 4.21 eV (4.6 across c and 3.4 along c). The plasmon is given for light polarised across c, where the crystal conducts best. With the transitions between bands, the lowest plasmon lies at 2.15 eV, where that polarisation's ε₁ rises through zero and ε₂, with the free electrons' part, is 1.1. By axis, the lowest plasmons are: 2.15 eV across c and 2.22 eV (a zero at 0.40 eV is too damped) along c.", "Up to 8 eV, the mean ε₂ of the transitions between bands has local peaks of 41 at 0.6 eV and 8.1 at 6.0 eV. For light polarised across c, the ε₂ of the transitions between bands is already over 1 at 0.3 eV, the lowest energy that is looked at, so no onset is given. But it falls under 1 higher up. Counting only energies below 5 eV, it stays there longest from 1.84 eV, and that stretch ends at 3.14 eV. It stays under 1 from the plasmon up to 3.14 eV, which is a clear window of 0.98 eV.", "At 633 nm, depending on the polarisation, it reflects 50% across c and 57% along c, a contrast of 7 points.", "Between 0.5 and 5 eV, a small sphere of it in water absorbs with its most prominent peak at 1.77 eV, where its cross-section for each volume is 109 μm² per μm³ and ε is −3.2 + 1.5i for the polarisation that absorbs most. The sphere's plasmon needs ε₁ near −3.5 and a small ε₂.", "From 7.35 eV to 7.54 eV, ε₁ is negative for one polarisation and positive for another, and that is the widest of several such stretches. But to count as hyperbolic it has to be larger in size than ε₂ in both, and no such range is 0.05 eV wide. Within that stretch it comes nearest at 7.44 eV, where ε is −0.20 + 6.5i across c and 0.48 + 7.9i along c."]}, "run_times": {"this_property": ["r²SCAN+rVV10 single point with independent-particle optics (6 atoms, 432 k-points, 101 bands, k·p interpolation between the k-points): 51 s on 4 vCPUs (AMD EPYC)."]}}